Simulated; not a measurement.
{"formula": "Ir", "space_group": "R-3m", "property": "plasma frequency and Fermi velocity", "method": {"name": "r²SCAN", "program": "The DFT code and BoltzTraP2 26.3.1", "known_error": "In our tests on 28 metals, its plasma frequencies missed the measured ones by 13% in the median and were mostly too high, most of all in the magnets Fe and FeSn, at 1.7 and 2.6 times the measured."}, "notes": ["BoltzTraP2 interpolated the bands from 663 irreducible k-points. The sums over the Fermi surface are at 300 K, without spin–orbit coupling. The plasma frequency is Drude's, unscreened. All electrons are taken to have one mean free path λ, which isn't calculated. Correlations that make electrons heavier are left out."], "caution": "The crystal's structure or ground state is in some doubt; see the notes after the results.", "structure": {"cell": {"a": 2.686, "c": 14.232}, "sites": [["Ir", "6c", 0, 0, 0.0886]], "relaxed_in": "r²SCAN", "starting_structure": "a calculated one from the Alexandria database"}, "values": {"plasma_frequency_eV": 9.43, "rms_fermi_velocity_1e5_m_per_s": 7.87, "resistivity_times_mean_free_path_1e-16_ohm_m2": 4.73, "lowest_plasma_frequency_eV": 7.53, "highest_plasma_frequency_eV": 10.25, "resistivity_times_mean_free_path_along_best_axis_1e-16_ohm_m2": 4.23, "resistivity_times_mean_free_path_along_worst_axis_1e-16_ohm_m2": 6.19}, "measured": ["Measured on Ir (Fm-3m): product of resistivity and mean free path 3.8 10⁻¹⁶ Ω m² (film, 295 K, by Fuchs' model, Fuchs-Sondheimer fit of resistivity against thickness)."], "ground_state": {"method": "r²SCAN", "program": "dft", "energy_above_hull_meV_per_atom": 181, "magnetic_order": "none"}, "notes_on_the_results": {"notes": ["The plasma frequency is 10.25 eV in the ab plane and 7.53 along c, with a root mean square of 9.43. On their own k-mesh, these sums have 0.81 states per eV and atom at the Fermi level.", "The resistivity times λ is 4.23 × 10⁻¹⁶ Ω m² in the ab plane and 6.19 along c, with a harmonic mean of 4.73.", "The remaining notes are on the crystal's structure and ground state.", "Another structure of this formula, a measured one (COD 9008470) in space group Fm-3m, lies 181 meV per atom below the crystal."]}, "run_times": {"this_property": ["r²SCAN single point with band energies, 3 runs (2 atoms, 1,728 k-points): from 6 s (bands at 290 k-points) to 8 s (bands at 663 k-points) on 4 vCPUs (Intel Xeon), summing to 20 s.", "BoltzTraP2, band interpolation and Boltzmann transport, 2 runs (2 atoms, 6 bands): 14 s (290 irreducible k-points) and 16 s (663 irreducible k-points) on 4 vCPUs (Intel Xeon).", "Together these used 3.3 vCPU-minutes."]}}